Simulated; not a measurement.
{"formula": "HgGa4P4Se", "space_group": "R3m", "property": "point defect", "of": {"defect": "Li on Hg's site"}, "method": {"name": "r²SCAN supercell at one k-point, searched from several starting structures in PBEsol, corrected for its size, and set against HSE06's band edges", "program": "VASP 6.6.1, with our DFT code for the band edges and the permittivity, and pydefect 0.10.1 for the correction", "known_error": "Twenty-four acceptors' levels were 0.26 eV from measured ones on average, and mostly too deep; formation energies were 0.5 eV off for Schottky and Frenkel pairs, nearly all in halides, and a like calculation of neutral oxygen vacancies was 0.8 eV off."}, "notes": ["Charges from +1 to −1 were calculated, in a supercell of 70 atoms whose images lie 10.3 Å apart. There, at one mean-value k-point, away from Γ, VASP relaxed eight defect structures with PBEsol, and then, with r²SCAN, the best at each charge that the defect held. A relaxation stops, often at its first step in the second functional, once it is predicted to gain under 4 meV more in the first or 8 meV in the second, and that gain is counted. One that runs out of steps may have up to 50 meV left. The size correction (after Kumagai and Oba) uses a static permittivity of 12.9 to 14.5 by axis.", "Only the nearest neighbours are listed, so longer bonds may be left out.", "The remaining notes are on the crystal's structure and ground state.", "With spin–orbit coupling a gap in r²SCAN is usually too narrow, so it needn't be nearer the real one than the gap without."], "caution": "The crystal's structure or ground state is in some doubt; see the notes after the results.", "values": {"host_band_gap_eV": 1.63, "stable_charges": [0, -1], "transition_levels": [{"charges": "0/-1", "above_valence_band_eV": 0.05, "below_conduction_band_eV": 1.58, "kind": "shallow acceptor"}], "formation_energy_with_fermi_level_at_valence_band_top_eV": {"0": 0.89, "-1": 0.94}, "formation_energy_with_fermi_level_in_mid_gap_eV": 0.12, "growth_for_these_energies": {"favours_the_defect": "most", "chemical_potentials_from_elements_at_0_K_eV": {"Li": -2.1, "Hg": 0.0}, "in_equilibrium_with": ["the phases into which the crystal would decompose, in its place", "elemental Hg", "solid HgGa₂Se₄ from the Materials Project", "solid LiGaSe₂ from the Materials Project"]}}, "structure": {"cell": {"a": 3.904, "c": 49.27}, "sites": [["Hg", "3a", 0, 0, 0], ["Ga", "3a", 0, 0, 0.1919], ["Ga", "3a", 0, 0, 0.398], ["Ga", "3a", 0, 0, 0.5885], ["Ga", "3a", 0, 0, 0.795], ["P", "3a", 0, 0, 0.0494], ["P", "3a", 0, 0, 0.2399], ["P", "3a", 0, 0, 0.4461], ["P", "3a", 0, 0, 0.843], ["Se", "3a", 0, 0, 0.6374]], "relaxed_in": "r²SCAN", "starting_structure": "a calculated one, made by putting other elements into a structure from the Materials Project or the Crystallography Open Database and relaxing it with the learned potential PET-OMat"}, "ground_state": {"method": "r²SCAN", "program": "our DFT code", "energy_above_hull_meV_per_atom": 29, "magnetic_order": "none"}, "notes_on_the_results": {"notes": ["Aligned by the mean electrostatic potential, HSE06's valence-band top lies 0.26 eV below r²SCAN's, and its conduction-band bottom 0.20 eV above r²SCAN's, whose gap is 1.18 eV with the supercell's settings. These values leave out spin–orbit coupling, which narrows the ground state's gap by 0.11 eV. Unless it is said below, a deep level stays put while those edges move, so its depth changes by that edge's shift.", "The level (0/−1) is shallow: no deeper state of its hole was found by a search that began in PBEsol, and a hydrogen-like model with a calculated band mass of 0.76 free-electron masses binds it by roughly 0.053 eV.", "At a charge of −1, it has 3 Se at 2.44 Å and 1 P at 2.47 Å, where Hg had 1 P at 2.43 Å and 3 Se at 2.68 Å.", "These energies put the crystal 29 meV per atom above its competing phases of other formulas, which is within the functional's error, so it is taken as level with them, which narrows the chemical potentials' range or fixes them.", "With the Fermi level less than 0.69 eV below the conduction-band bottom its energy is below zero, so it would form until it had pushed the Fermi level back.", "The remaining notes are on the crystal's structure and ground state.", "Without spin–orbit coupling, a narrow gap in r²SCAN of a compound of Sb, Te, Hg or Tl can be too wide as well as too narrow."]}, "run_times": {"this_property": ["Our DFT code, r²SCAN single point (10 atoms, 49 k-points): 11 s on 4 vCPUs (AMD EPYC).", "Our DFT code, HSE06 single point with band energies (10 atoms, 100 k-points, bands at 2 k-points): 40 min on 16 vCPUs (AMD EPYC).", "Our DFT code, r²SCAN single point with band energies (10 atoms, 121 k-points, bands at 4 k-points): 13 s on 4 vCPUs (AMD EPYC).", "Our DFT code, r²SCAN DFPT Γ-point phonons, permittivity and Born charges with their ground state (10 atoms, 128 k-points, 1,024-point k-mesh for the density and further k-points of its own for the field's response): 2.3 min on 16 vCPUs (AMD EPYC).", "pydefect, finite-size charge corrections, 7 runs: 2 to 3 s each on 4 vCPUs (AMD EPYC), summing to 19 s.", "Its runs, timed or not, include those on the perfect crystal, and any on an element, but not those behind its hull of competing phases."]}}